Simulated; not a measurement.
{"material": "amorphous P₁₃Te₆₅Se₂₂", "family": "selector and phase-change alloys", "design": {"base": "Te", "second": "Se", "second_percent": 22, "third": "P", "third_percent": 13, "fourth": null, "fourth_percent": 0}, "nominal_atomic_percent": {"P": 13.0, "Se": 22.0, "Te": 65.0}, "method": "One cell of this glass, which learned potentials quenched from the melt and DFT then relaxed. One cell's values scatter about the glass's. The melts were cooled under a load, which was chosen to bring six trial glasses near their measured densities. So fast a quench leaves more disorder than a real glass has, and the composition may really crystallise or unmix. VASP then calculated the cells in r²SCAN+rVV10 at one k-point, without spin. A cell counts as relaxed if no force is over 0.15 eV/Å. A learned potential proposes how the ions follow a strain or a field, and directions in which it slides are pinned. That can leave one cell's modulus a fifth too high. The moduli are Voigt's averages, an upper bound. Neighbours are counted within 0.4 Å of the sum of their covalent radii but not across four-membered rings, and their means are over the atoms. The mean bond length averages each kind of bond's median. The formation energy is from the elements' crystals and molecules, whose runs had their own cutoff and k-meshes, with no correction. The electrons' responses are plain r²SCAN's. The spectrum is of independent electrons on a finer mesh, with the empty bands raised by HSE06's shift. Tauc's line is fitted where α is 100,000 to 400,000 per cm. The index is at 1550 nm, from that spectrum alone. The index leaves out the defects' absorption, below the Tauc gap or under 0.25 eV in r²SCAN. A nearly gapless cell's index can be a fifth from the others'.", "check_against_measurements": {"summary": "Against measurements on chalcogenide films and glasses, this method's mean error, and its root-mean-square error in a change, were: density 3% low and 4% (32 cases, and 1 with no value); Young's modulus 14% low and 20% (32 cases); index 7% high and 11% (18 cases); dielectric constant κ 4% high and 24% (8 cases, and 2 with no value); Tauc gap 22% low and 29% (27 cases). Over amorphous materials of all sorts, they were 1% high and 2% for 50 bond lengths, and 1% high and 13% for 53 coordination numbers. Between like materials the Tauc gap did no better than predicting no change. There were too few cases to judge dielectric constant κ. No formation energy or thermal conductivity was compared.", "properties": {"density": {"bar": "met", "least_change_taken_as_resolved": "10%"}, "Young's modulus": {"bar": "missed, with an error in a change of 20%, against a bar of 13% and 44% for predicting no change", "least_change_taken_as_resolved": "22%"}, "refractive index": {"bar": "missed, with an error in a change of 11%, against a bar of 3.5% and 22% for predicting no change", "least_change_taken_as_resolved": "13%"}, "mean bond length": {"bar": "missed, with an error in a change of 2.7% among films, against a bar of 2% and 22% for predicting no change", "least_change_taken_as_resolved": "4%"}, "mean coordination number": {"bar": "missed, with an error in a change of 13% (15% among films), against a bar of 10% and 69% for predicting no change", "least_change_taken_as_resolved": "17%"}}, "failed": {"Tauc gap, between like materials": "an error in a change of 29%, against a bar of 9% and 24% for predicting no change"}}, "atoms_in_the_cell": {"P": 14, "Se": 22, "Te": 66}, "density_g_per_cm3": 5.185, "youngs_modulus_gpa": 15.895, "mean_coordination": 2.314, "mean_bond_length_angstrom": 2.651, "formation_energy_ev_per_atom": 0.124, "bulk_modulus_gpa": 15.098, "shear_modulus_gpa": 6.0, "failures": [], "structure_from_the_learned_potential": {"cubic_cell_side_angstrom": 15.0, "positions_angstrom": {"P": [[8.948, 8.186, 4.591], [9.805, 2.042, 6.76], [2.453, 2.306, 2.607], [1.036, 13.89, 9.56], [9.335, 5.033, 5.831], [0.432, 4.932, 3.668], [2.097, 2.104, 4.806], [2.217, 5.514, 1.233], [5.706, 3.433, 12.645], [0.924, 9.321, 0.207], [12.425, 4.203, 0.361], [0.951, 3.773, 1.868], [6.947, 8.097, 7.705], [7.968, 2.532, 10.651]], "Se": [[12.715, 2.575, 1.941], [1.236, 6.06, 8.779], [7.504, 2.013, 12.849], [6.261, 5.954, 8.354], [11.235, 3.854, 6.394], [8.597, 10.224, 3.726], [1.273, 6.885, 2.906], [1.697, 11.735, 9.879], [4.212, 14.398, 6.097], [13.392, 4.785, 4.371], [1.393, 0.391, 2.114], [14.41, 13.343, 8.015], [1.244, 10.202, 13.1], [6.857, 7.76, 5.375], [9.059, 8.096, 8.322], [1.718, 4.246, 5.443], [14.583, 14.387, 11.334], [8.148, 3.638, 7.186], [2.938, 9.244, 1.233], [9.168, 1.52, 4.65], [0.881, 6.012, 14.448], [5.622, 0.731, 2.778]], "Te": [[3.763, 13.354, 3.788], [10.471, 2.352, 10.691], [4.368, 5.479, 6.678], [7.063, 9.227, 14.793], [12.677, 8.052, 14.577], [11.362, 14.484, 4.21], [9.956, 3.926, 14.831], [6.007, 14.074, 0.321], [12.276, 10.725, 12.107], [3.21, 8.209, 5.859], [12.372, 6.376, 1.734], [0.206, 11.416, 1.42], [12.312, 6.198, 12.093], [8.669, 6.79, 2.376], [1.682, 10.713, 5.477], [12.845, 0.302, 8.342], [2.492, 8.287, 8.572], [14.272, 2.353, 7.226], [13.925, 4.01, 10.912], [9.658, 1.168, 0.613], [5.855, 6.74, 2.288], [1.191, 3.865, 12.745], [9.901, 13.658, 10.15], [10.003, 7.413, 13.365], [14.751, 1.118, 4.734], [13.886, 0.866, 0.408], [4.386, 3.015, 14.746], [1.333, 8.107, 11.639], [3.259, 4.849, 11.083], [1.881, 2.225, 10.292], [9.659, 10.261, 13.086], [10.955, 4.937, 9.875], [13.905, 7.508, 5.689], [5.597, 9.331, 10.642], [8.06, 6.346, 11.362], [9.244, 3.974, 3.467], [9.312, 10.988, 9.104], [14.447, 10.012, 6.924], [6.534, 2.89, 1.692], [5.618, 11.197, 3.523], [3.983, 11.712, 0.914], [6.538, 5.692, 13.566], [3.521, 11.611, 7.98], [9.113, 13.404, 12.934], [0.578, 13.526, 13.507], [5.559, 1.603, 5.687], [5.044, 1.935, 8.461], [5.021, 10.261, 13.29], [13.6, 12.834, 4.313], [8.506, 13.165, 1.097], [11.861, 9.983, 9.447], [5.969, 11.875, 9.616], [5.373, 4.596, 4.035], [7.379, 0.49, 9.272], [2.719, 0.329, 14.003], [10.249, 13.045, 6.421], [6.333, 11.144, 6.298], [10.775, 10.561, 1.969], [3.882, 7.162, 12.641], [6.21, 13.013, 12.612], [7.56, 13.623, 6.182], [12.78, 11.892, 0.296], [12.424, 10.339, 4.238], [11.518, 0.319, 13.789], [13.74, 6.286, 8.133], [3.725, 0.439, 11.407]]}}, "structure_relaxed_by_dft": {"cubic_cell_side_angstrom": 15.026, "positions_angstrom": {"P": [[8.782, 8.368, 4.48], [10.021, 2.126, 6.924], [2.351, 2.349, 2.668], [0.938, 14.01, 9.636], [9.376, 5.09, 5.994], [0.293, 5.083, 3.458], [1.851, 2.258, 4.865], [2.375, 5.553, 1.227], [5.737, 3.458, 12.825], [1.199, 9.221, 0.136], [12.56, 4.073, 0.202], [1.001, 3.842, 1.768], [6.88, 8.058, 7.751], [7.992, 2.529, 10.727]], "Se": [[12.849, 2.593, 1.955], [1.216, 6.147, 8.824], [7.378, 1.852, 12.833], [6.189, 5.885, 8.208], [11.367, 3.965, 6.436], [8.335, 10.215, 3.279], [1.276, 6.982, 2.74], [1.752, 11.901, 10.079], [3.967, 14.515, 6.163], [13.17, 5.109, 3.883], [1.218, 0.438, 2.055], [14.371, 13.352, 8.128], [1.51, 10.225, 13.118], [6.727, 7.992, 5.387], [8.963, 7.795, 8.414], [1.368, 4.401, 5.37], [14.527, 14.48, 11.423], [8.298, 3.627, 7.385], [3.204, 9.251, 1.201], [9.256, 1.513, 4.879], [1.144, 6.058, 14.358], [6.172, 0.596, 2.881]], "Te": [[3.356, 13.343, 3.997], [10.455, 2.255, 11.055], [4.199, 5.525, 6.628], [7.178, 9.95, 0.118], [13.181, 8.326, 14.205], [11.403, 14.528, 4.191], [10.051, 3.861, 14.876], [5.878, 14.116, 0.145], [12.534, 10.548, 12.333], [2.962, 8.417, 5.781], [12.464, 6.392, 1.339], [0.352, 11.189, 1.502], [12.603, 6.133, 12.141], [8.58, 6.72, 2.469], [1.411, 10.836, 5.702], [12.78, 0.291, 8.445], [2.543, 8.379, 8.562], [14.201, 2.321, 7.234], [13.861, 3.871, 10.831], [9.7, 1.21, 0.676], [5.795, 6.627, 2.346], [1.443, 3.983, 12.749], [10.118, 13.33, 10.176], [10.094, 7.314, 13.487], [14.612, 1.098, 4.733], [14.004, 0.815, 0.499], [4.426, 3.021, 14.898], [1.459, 8.172, 11.561], [3.352, 4.73, 10.833], [1.965, 2.256, 10.078], [9.479, 10.128, 13.488], [11.204, 4.699, 9.966], [13.737, 7.758, 5.679], [5.476, 9.296, 10.631], [8.211, 6.498, 11.57], [9.201, 4.016, 3.668], [9.47, 10.63, 9.388], [14.304, 9.97, 7.272], [6.606, 2.804, 1.786], [5.535, 11.567, 3.563], [4.054, 11.863, 0.881], [6.699, 5.61, 13.771], [3.44, 11.769, 8.124], [9.126, 13.376, 12.855], [0.641, 13.497, 13.49], [5.463, 1.598, 5.593], [5.127, 1.854, 8.453], [5.066, 10.464, 13.186], [13.576, 12.734, 4.335], [8.287, 13.146, 1.04], [11.809, 9.211, 10.003], [6.09, 11.896, 9.452], [5.268, 4.511, 4.162], [7.467, 0.539, 9.236], [2.674, 0.363, 13.903], [10.262, 13.079, 6.318], [6.494, 11.281, 6.318], [10.884, 10.559, 1.693], [4.016, 7.232, 12.46], [6.05, 13.06, 12.328], [7.617, 13.81, 6.029], [13.016, 11.976, 0.351], [12.172, 10.368, 4.147], [11.374, 15.0, 13.884], [13.766, 6.203, 7.96], [3.743, 0.473, 11.347]]}}, "run_times": ["melt and quench on a learned NEP in LAMMPS, and an anneal on PET-MAD-S 1.6, 6 runs (98 to 105 atoms): 644 to 1,158 s each on 4 vCPUs (AMD EPYC, Intel Xeon).", "r²SCAN+rVV10 relaxation in VASP, 6 runs (98 to 105 atoms): 1,642 to 2,902 s each on 16 vCPUs (AMD EPYC, Intel Xeon).", "r²SCAN response to a field in VASP (105 atoms): 9,366 s on 16 vCPUs (AMD EPYC).", "r²SCAN+rVV10 elastic constants in VASP, 6 runs (98 to 105 atoms): 1,406 to 2,212 s each on 16 vCPUs (AMD EPYC, Intel Xeon).", "HSE06 levels in VASP, 4 runs (98 to 105 atoms): 261 to 454 s each on 16 vCPUs (AMD EPYC).", "r²SCAN optical spectrum in VASP, 4 runs (98 to 105 atoms): 839 to 1,121 s each on 16 vCPUs (AMD EPYC).", "r²SCAN response to a field in VASP, with no result, 3 runs: 97 to 141 s each on 16 vCPUs (AMD EPYC)."]}